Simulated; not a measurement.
{"series": "Competing phases: rutile TiO₂ with n times 4 P for Ti and 1 Ti vacancy, in the lowest arrangement found, stress-free", "what_changes": "the share", "about": "These values are gathered from the members' own records, and the series may have further members that aren't given here. A pair of members is compared in the methods that have both. The methods disagree on it if two put it in opposite orders, each by more than any stated margin, and it's otherwise too close to tell if one is within that margin. Signs are counted likewise. A percentage is null where the mean size is within the margin. Agreement between methods doesn't show that they're right.", "quantities": [{"quantity": "the anatase phase's energy over the rutile one's, in meV per formula unit", "methods_and_checks": [{"for": ["n = 0"], "about": "DFT in VASP at 0 K, in small ordered cells, from structures that the learned potential PET-MAD proposed. Each functional has its own relaxations, but for HSE06, which is on the r²SCAN+rVV10 structures. Of the checks against measurements that bear on such cells, r²SCAN+rVV10 passed none and missed 1, as the members' records say. Every method here puts undoped anatase, brookite and α-PbO₂-type TiO₂ below rutile, though all three are measured to lie above it."}, {"for": ["n = 1 in 16 formula units, Ti₁₁P₄O₃₂", "n = 1 in 12 formula units, Ti₇P₄O₂₄"], "about": "DFT in VASP at 0 K, in small ordered cells, from structures that the learned potential PET-MAD proposed. Each functional has its own relaxations, but for HSE06, which is on the r²SCAN+rVV10 structures. Of the checks against measurements that bear on such cells, r²SCAN+rVV10 passed none and missed 1, as the members' records say. A doped cell is one arrangement in one shape of cell, either of which can decide the sign of a change. Every method here puts undoped anatase, brookite and α-PbO₂-type TiO₂ below rutile, though all three are measured to lie above it."}], "members": [{"member": "n = 0", "r²SCAN+rVV10": -4.3, "PBEsol": -62.8, "LDA": -34.6, "HSE06": -91.3}, {"member": "n = 1 in 16 formula units, Ti₁₁P₄O₃₂", "note": "As the cell repeats, its added P atoms form endless sheets of sites under 4.7 Å apart. The anatase cell ends in another form in the LDA than in r²SCAN+rVV10 and PBEsol, so their values are for different structures, in which some distances differ by about 0.9 Å or more, even at one volume.", "r²SCAN+rVV10": 24.5, "PBEsol": -16.9, "LDA": 17.1, "HSE06": -48.0}, {"member": "n = 1 in 12 formula units, Ti₇P₄O₂₄", "note": "As the cell repeats, its added P atoms form endless sheets of sites under 4.7 Å apart. The rutile cell is partly rebuilt, since its framework has 7 bonds that the ideal phase lacks. The anatase cell is partly rebuilt, since its framework has 1 bond that the ideal phase lacks.", "r²SCAN+rVV10": 92.8, "PBEsol": 77.8, "LDA": 89.6, "HSE06": 88.6}], "agreement": {"margin": 1.5, "all methods": {"on_each_member's_sign": {"agree": 2, "disagree": 1}, "on_each_pair's_order": {"agree": 3, "disagree": 0}}, "PBEsol against r²SCAN+rVV10": {"on_each_member's_sign": {"agree": 2, "disagree": 1}, "on_each_pair's_order": {"agree": 3, "disagree": 0}, "mean_difference": -38.3, "mean_absolute_difference_as_percent_of_the_mean_size": 94.5, "mean_absolute_difference_in_changes_between_members_as_percent_of_their_mean_size": 44.8}, "LDA against r²SCAN+rVV10": {"on_each_member's_sign": {"agree": 3, "disagree": 0}, "on_each_pair's_order": {"agree": 3, "disagree": 0}, "mean_difference": -13.6, "mean_absolute_difference_as_percent_of_the_mean_size": 33.6, "mean_absolute_difference_in_changes_between_members_as_percent_of_their_mean_size": 27.9}, "HSE06 against r²SCAN+rVV10": {"on_each_member's_sign": {"agree": 2, "disagree": 1}, "on_each_pair's_order": {"agree": 3, "disagree": 0}, "mean_difference": -54.6, "mean_absolute_difference_as_percent_of_the_mean_size": 134.6, "mean_absolute_difference_in_changes_between_members_as_percent_of_their_mean_size": 85.3}}}, {"quantity": "the α-PbO₂-type phase's energy over the rutile one's, in meV per formula unit", "methods_and_checks": [{"for": ["n = 0"], "about": "DFT in VASP at 0 K, in small ordered cells, from structures that the learned potential PET-MAD proposed. Each functional has its own relaxations, but for HSE06, which is on the r²SCAN+rVV10 structures. Of the checks against measurements that bear on such cells, r²SCAN+rVV10 passed none and missed 1, as the members' records say. Every method here puts undoped anatase, brookite and α-PbO₂-type TiO₂ below rutile, though all three are measured to lie above it."}, {"for": ["n = 1 in 16 formula units, Ti₁₁P₄O₃₂", "n = 1 in 12 formula units, Ti₇P₄O₂₄"], "about": "DFT in VASP at 0 K, in small ordered cells, from structures that the learned potential PET-MAD proposed. Each functional has its own relaxations, but for HSE06, which is on the r²SCAN+rVV10 structures. Of the checks against measurements that bear on such cells, r²SCAN+rVV10 passed none and missed 1, as the members' records say. A doped cell is one arrangement in one shape of cell, either of which can decide the sign of a change. Every method here puts undoped anatase, brookite and α-PbO₂-type TiO₂ below rutile, though all three are measured to lie above it."}], "members": [{"member": "n = 0", "r²SCAN+rVV10": -26.6, "PBEsol": -22.4, "LDA": -28.5, "HSE06": -6.2}, {"member": "n = 1 in 16 formula units, Ti₁₁P₄O₃₂", "note": "As the cell repeats, its added P atoms form endless sheets of sites under 4.7 Å apart. The α-PbO₂-type cell is partly rebuilt, since its framework has 7 bonds that the ideal phase lacks.", "r²SCAN+rVV10": -78.3, "PBEsol": -54.0, "LDA": -77.2, "HSE06": -43.9}, {"member": "n = 1 in 12 formula units, Ti₇P₄O₂₄", "note": "As the cell repeats, its added P atoms form endless sheets of sites under 4.7 Å apart. The rutile cell is partly rebuilt, since its framework has 7 bonds that the ideal phase lacks. The α-PbO₂-type cell ends in another form in PBEsol than in r²SCAN+rVV10 and the LDA, so their values are for different structures, in which some distances differ by about 0.7 Å or more, even at one volume. From some starts the learned potential relaxed the α-PbO₂-type cell into another structure, which it put about 100 meV per formula unit lower, so that cell is probably only metastable. The α-PbO₂-type cell is partly rebuilt, since in PBEsol its framework has 2 bonds that the ideal phase lacks. HSE06's energy for the α-PbO₂-type cell isn't for the form that r²SCAN+rVV10 kept, but for another of that functional's relaxed forms, which HSE06 puts 13 meV per formula unit lower. ", "r²SCAN+rVV10": 177.7, "PBEsol": 166.5, "LDA": 178.4, "HSE06": 173.8}], "agreement": {"margin": 1.5, "all methods": {"on_each_member's_sign": {"agree": 3, "disagree": 0}, "on_each_pair's_order": {"agree": 3, "disagree": 0}}, "PBEsol against r²SCAN+rVV10": {"on_each_member's_sign": {"agree": 3, "disagree": 0}, "on_each_pair's_order": {"agree": 3, "disagree": 0}, "mean_difference": 5.77, "mean_absolute_difference_as_percent_of_the_mean_size": 14.0, "mean_absolute_difference_in_changes_between_members_as_percent_of_their_mean_size": 13.9}, "LDA against r²SCAN+rVV10": {"on_each_member's_sign": {"agree": 3, "disagree": 0}, "on_each_pair's_order": {"agree": 3, "disagree": 0}, "mean_difference": -0.0333, "mean_absolute_difference_as_percent_of_the_mean_size": 1.3, "mean_absolute_difference_in_changes_between_members_as_percent_of_their_mean_size": 1.2}, "HSE06 against r²SCAN+rVV10": {"on_each_member's_sign": {"agree": 3, "disagree": 0}, "on_each_pair's_order": {"agree": 3, "disagree": 0}, "mean_difference": 17.0, "mean_absolute_difference_as_percent_of_the_mean_size": 20.8, "mean_absolute_difference_in_changes_between_members_as_percent_of_their_mean_size": 15.0}}}]}